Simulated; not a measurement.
{"formula": "Er2MgSe4", "space_group": "Fd-3m", "property": "point defect", "of": {"defect": "Zr on Er's site"}, "method": {"name": "HSE06 supercell at one k-point, with the atoms held where r²SCAN+rVV10 left them after a search in PBEsol, and corrected for its size", "program": "VASP 6.6.1, with our DFT code for the band gap and the permittivities, and pydefect 0.10.1 for the correction"}, "notes": ["Charges from +1 to −1 were calculated, in a supercell of 56 atoms whose images lie 11.5 Å apart. There, at one mean-value k-point, away from Γ, VASP relaxed nine defect structures with PBEsol, and then, with r²SCAN+rVV10, the best at each charge that the defect held. A relaxation stops, often at its first step in the second functional, once it is predicted to gain under 4 meV more in the first or 8 meV in the second, and that gain is counted. One that runs out of steps may have up to 50 meV left. The size correction (after Kumagai and Oba) uses a static permittivity of 12.3.", "Where Zr has a partly filled d or f shell, its levels are less sure, since its structures and spins come from semilocal functionals, and a hybrid too can misplace such a shell.", "Only the nearest neighbours are listed, so longer bonds may be left out.", "The remaining notes are on the crystal's structure and ground state.", "Er is calculated as trivalent, with its 4f electrons held in the core, so their moment and levels are left out. Its PAW file is pslibrary's, regenerated with an added f projector that was set by agreement with VASP.", "The gap in r²SCAN+rVV10 is typically 20 to 30% too narrow, by our tests."], "caution": "The crystal's structure or ground state is in some doubt; see the notes after the results.", "structure": {"origin_choice": 2, "cell": {"a": 11.488}, "sites": [["Er", "16c", 0, 0, 0], ["Mg", "8b", 0.375, 0.375, 0.375], ["Se", "32e", 0.2452, 0.2452, 0.2452]], "relaxed_in": "r²SCAN+rVV10", "starting_structure": "a calculated one from the Materials Project"}, "values": {"host_band_gap_eV": 2.18, "stable_charges": [1, 0], "further_charges_may_be_stable": true, "transition_levels": [{"charges": "+1/0", "above_valence_band_eV": 1.87, "below_conduction_band_eV": 0.31}]}, "ground_state": {"method": "r²SCAN+rVV10", "program": "our DFT code", "energy_above_hull_meV_per_atom": 4, "magnetic_order_without_4f_moments": "none"}, "notes_on_the_results": {"notes": ["VASP then ran HSE06 on three of the defect's structures and on the perfect cell, with the atoms held. Those are the states that were stable in r²SCAN or might become so, with any other spin that lay lowest in PBEsol but that neither of the two could hold, and the hybrid hasn't tested any other charge. The valence-band top is the perfect cell's highest level, moved by r²SCAN's step from its k-point to the true top, and the gap of 2.2 eV is HSE06's by our DFT code. The 4f electrons of Er are held in the core, so any band edge, level or trapping that they would bring is left out.", "As the Fermi level rises through the gap, the defect's charge goes from +1 to 0. (+1/0) lies 1.87 eV above the valence-band top and 0.31 eV below the conduction-band bottom. No negative state was found to be stable in the gap (but no starting structure put a second electron into the first one's distortion).", "Counting from the valence-band top, the study from r²SCAN+rVV10's energies, in the same gap, has (+1/0) at 1.67 eV. That study's energy at a charge of 0 isn't plain r²SCAN's, whose self-interaction tends to spread a carrier. The trapped electron's energy is taken from its orbital, as calculated in the same structure without that carrier.", "At a charge of +1, it has 6 Se at 2.71 Å, where Er had 6 Se at 2.82 Å. At a charge of 0, with one unpaired electron and 82% of the atoms' spin on one Zr, it has 6 Se at 2.76 Å, where Er had 6 Se at 2.82 Å.", "With self-interaction taken out, the study in r²SCAN traps an electron 0.51 eV from the conduction-band bottom, at a charge of 0. Methods can differ by half an eV or more on such a carrier, even on one structure.", "The remaining notes are on the crystal's structure and ground state.", "Learned potentials relaxed some other structures of this formula and put them higher, and DFT didn't calculate them, so one may still be lower."], "on_the_method": {"known_error": "Twenty donors' levels were 0.13 eV from measured ones on average, but the eight deeper than 0.1 eV were 0.3 off and the worst 1.2."}}, "run_times": {"this_property": ["Our DFT code, r²SCAN single point, 2 runs (14 atoms): 7 s (3×3×3 k-mesh) and 19 s (5×5×5 k-mesh) on 4 vCPUs.", "Our DFT code, r²SCAN single point with band energies, 3 runs (14 atoms): from 10 s (3×3×3 k-mesh, bands at 2 k-points) to 14 s (3×3×3 k-mesh, bands at 22 k-points) on 4 vCPUs, summing to 36 s.", "Our DFT code, HSE06 single point (14 atoms, 3×3×3 k-mesh): 22 s on 16 vCPUs (AMD EPYC).", "Our DFT code, r²SCAN DFPT Γ-point phonons, permittivity and Born charges with their ground state (14 atoms, 4×4×4 k-mesh, 6×6×6 k-mesh for the field's response in a reduced basis): 4.2 min on 16 vCPUs (AMD EPYC).", "pydefect, finite-size charge corrections, 16 runs: 2 to 3 s each on 4 vCPUs, summing to 33 s.", "Its runs, timed or not, include those on the perfect crystal, and the semilocal search for the defect's structures."]}}